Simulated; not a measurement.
{"formula": "Ta2Ru5ZnB2", "space_group": "P4/mbm", "property": "plasma frequency and Fermi velocity", "method": {"name": "r²SCAN", "program": "The DFT code and BoltzTraP2 26.3.1", "known_error": "In our tests on 28 metals, its plasma frequencies missed the measured ones by 13% in the median and were mostly too high, most of all in the magnets Fe and FeSn, at 1.7 and 2.6 times the measured."}, "notes": ["BoltzTraP2 interpolated the bands from 96 irreducible k-points. The sums over the Fermi surface are at 300 K, without spin–orbit coupling. The plasma frequency is Drude's, unscreened. All electrons are taken to have one mean free path λ, which isn't calculated. Correlations that make electrons heavier are left out."], "structure": {"cell": {"a": 9.196, "c": 3.004}, "sites": [["Ta", "4g", 0.1768, 0.6768, 0], ["Ru", "2c", 0, 0.5, 0.5], ["Ru", "8j", 0.0714, 0.2149, 0.5], ["Zn", "2a", 0, 0, 0], ["B", "4g", 0.3741, 0.8741, 0]], "relaxed_in": "r²SCAN", "starting_structure": "a calculated one from the Alexandria database"}, "values": {"plasma_frequency_eV": 3.53, "rms_fermi_velocity_1e5_m_per_s": 3.74, "resistivity_times_mean_free_path_1e-16_ohm_m2": 15.8, "lowest_plasma_frequency_eV": 2.27, "highest_plasma_frequency_eV": 5.21, "resistivity_times_mean_free_path_along_best_axis_1e-16_ohm_m2": 7.63, "resistivity_times_mean_free_path_along_worst_axis_1e-16_ohm_m2": 33.9}, "ground_state": {"method": "r²SCAN", "program": "dft", "energy_above_hull_meV_per_atom": 0, "magnetic_order": "none"}, "notes_on_the_results": {"notes": ["The plasma frequency is 2.27 eV in the ab plane and 5.21 along c, with a root mean square of 3.53. On their own k-mesh, these sums have 0.43 states per eV and atom at the Fermi level.", "The resistivity times λ is 33.9 × 10⁻¹⁶ Ω m² in the ab plane and 7.63 along c, with a harmonic mean of 15.8."]}, "run_times": {"this_property": ["r²SCAN single point with band energies, 3 runs (20 atoms, 162 k-points): from 11 s (bands at 45 k-points) to 43 s (bands at 320 k-points) on 16 vCPUs, summing to 70 s.", "BoltzTraP2, band interpolation and Boltzmann transport, 2 runs (20 atoms, 12 bands): 4 s (45 irreducible k-points) and 4 s (96 irreducible k-points) on 4 vCPUs (AMD EPYC).", "Together these used 19 vCPU-minutes."]}}